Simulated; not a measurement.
{"material": "amorphous Y₀.₈Hf₀.₂O₁.₁₆N₀.₂₉ on GaN", "family": "amorphous insulators on GaN and silicon carbide", "design": {"channel": "GaN", "host": "Y", "guest": "Hf", "share": 0.2, "nitrogen": 0.2}, "what": "band alignment of amorphous Y₀.₈Hf₀.₂O₁.₁₆N₀.₂₉ on GaN(0001)", "method": "The line-up is the mean of 10 stacks in r²SCAN, and the insulator's edges are the median of 6 vibrating cells in dielectric-dependent PBE0. All were quenched with the learned potential PET-MAD. The channel's edges are HSE06's, with spin–orbit coupling. The code is our DFT code, but for the channel's lattice and spin–orbit shift and the permittivity, which are VASP's. The interfaces are abrupt, with no interlayer. A stack has a gap if r²SCAN gives it over 0.3 eV at its one k-point. The others are averaged in, and the barriers are unsound if they are the majority. The optical permittivity is from r²SCAN in VASP.", "check_against_measurements": {"summary": "Barriers for holes were compared with 18 photoemission values from three groups, mostly of simple oxides on GaN. A change of insulator within one group's values was 0.63 eV off, against 1.03 eV for predicting no change, but among the metal oxides alone it was hardly better than predicting no change. Barriers for electrons failed the same check (1.6 eV off, no better than no change), and oxynitrides, the interface's own dipole and the other properties are unchecked.", "properties": {"barrier for holes": {"bar": "missed, with an error in a change of 0.63 eV, where 0.5 was allowed and predicting no change gives 1.03", "least_change_taken_as_resolved": "0.65 eV"}}, "failed": {"barrier for electrons": "an error in a change of 1.63 eV, against a bar of 0.50 and 1.60 for predicting no change"}}, "known_limit": "Against 12 measured cases on GaN and SiC, ten of this method's conduction edges were within about 0.8 eV, as often high as low. MgO's was about 3 eV too low, and that of an oxide of Al and Ti 1.5 eV too high. So a change in the barrier for electrons between insulators was no better than predicting none.", "caveats": ["By our own rule, a cell is partly crystallised if its cations' strongest Bragg peak is over half a perfect crystal's. Glassy ones have 0.15 to 0.4 of it, and some lie between.", "The hybrid's gaps of these glasses can miss those of real films by about 2 eV either way. Silica's is 9.9 eV against a measured 8.9 (Afanas'ev and Stesmans, 2000), and MgO's barriers on GaN are 2.3 eV for holes and 0.1 for electrons, against a measured 1.2 and 2.8 (Supardan and colleagues, 2019)."], "percent_of_stacks_with_a_gap": 100.0, "channel_gap_ev": 3.154, "values": {"electron_barrier_ev": 1.428, "hole_barrier_ev": -0.327, "insulator_gap_ev": 4.256, "density_g_cm3": 5.818, "optical_permittivity": 4.339}, "standard_errors_of_sampling": {"electron_barrier_ev": 0.152, "hole_barrier_ev": 0.141, "insulator_gap_ev": 0.126, "density_g_cm3": 0.038, "optical_permittivity": 0.03}, "partly_crystallised_but_counted_with_the_rest": {"stacks": "1 of 10", "cells_of_the_glass": "1 of 6"}, "definitions": "The barrier for holes is the channel's valence edge less the insulator's, and that for electrons is the insulator's conduction edge less the channel's. By our own rule, the glass's valence edge passes over one filled level for every 20 anions, which in oxides usually puts it 0.2 to 0.7 eV under the highest, and with nitrogen can put it further. Its conduction edge passes over up to as many empty levels that are spread over fewer than ten atoms.", "run_times": ["r²SCAN and HSE06 on the channel's crystal in our DFT code (4 atoms): 11 s on 16 vCPUs (Intel Xeon).", "melt, quench and vibrations of the glass with PET-MAD, 6 runs (98 atoms): 1,075 to 2,296 s each on 4 vCPUs (AMD EPYC, Intel Xeon).", "r²SCAN relaxation of the glass in our DFT code, 6 runs (98 atoms): 139 to 633 s each on 16 vCPUs (Intel Xeon).", "levels of the glass in our DFT code, once with HSE06 and twice with dielectric-dependent PBE0, 6 runs (98 atoms): 383 to 895 s each on 16 vCPUs (Intel Xeon).", "melt and quench of the insulator on the channel with PET-MAD, 10 runs (282 atoms): 648 to 1,760 s each on 16 vCPUs (AMD EPYC, Intel Xeon).", "r²SCAN relaxation of the stack in our DFT code, 10 runs (372 atoms): 588 to 2,062 s each on 16 vCPUs (Intel Xeon)."]}